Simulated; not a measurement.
{"material": "Fm-3m HoAs(100) on P-3m1 ZrTe₂(0001)", "family": "joints between two conductors", "design": {"substrate": "ZrTe2", "film": "HoAs", "fit": 1}, "method": "One abrupt interface between two stoichiometric slabs in vacuum, at 0 K, with the film strained to the substrate. Indices are on the axes of each space group's standard setting. Each crystal was relaxed beforehand in r²SCAN+rVV10 in VASP. The learned potential PET-MAD ranked its faces and endings, and with D3 chose the arrangement, and but for magnetic metals and some other magnets set the film's thinning and inner displacements and each slab's far face, which DFT holds as they are. r²SCAN+rVV10 in our DFT code (PAW, 480 eV, dipole correction) relaxed up to 6 Å on each side of the interface, and the same atoms of each slab alone, for up to three pairs of endings. The values are those of the pair with the highest work of separation less the cost of its two cuts, which is the potential's less what the bare slabs gain in DFT.", "check_against_measurements": {"summary": "The works were compared with published values for 30 pairs. The 6 pairs of solid elements, whose values rest on estimated surface energies, were 0.27 J/m² off (root mean square), but the 24 of a metal on a carbide, nitride or boride, mostly measured as liquid drops and then raised by 28% (the median by which the solid metals' calculated surface energies exceed their liquids' measured surface tensions), were 1.3 J/m² too high on average, and their differences hardly beat predicting none (1.15 against 1.26 J/m²). The work functions of 41 faces, nearly all of elements, were 0.31 eV off, and 0.11 eV too low on average. Works between other compounds, and the distance, are unchecked. About a fifth of the library was added after this comparison: most of its magnets, ordered alloys and semimetals, every crystal of over 24 atoms, and those with Pr, Nd or a noble gas.", "properties": {"work of separation": {"bar": "missed, with an error in a change of 1.18 J/m², against a bar of 0.45 and 1.44 for predicting no change", "least_change_taken_as_resolved": "1.45 J/m²"}, "contact potential": {"bar": "missed, with an error in a change of 0.41 eV, against a bar of 0.30 and 0.82 for predicting no change", "least_change_taken_as_resolved": "0.45 eV"}}}, "known_limit": "Where our DFT code holds a lanthanide's 4f shell in the core, it uses pslibrary's PAW files with an added f projector. That projector was set by agreement with VASP, so a repeat in VASP isn't wholly independent.", "warnings": ["The 4f electrons of Ho are held in the core, as for a trivalent atom, by pslibrary's PAW files with an added f projector that was set by agreement with VASP.", "Nothing tests how far the two crystals would react in time, or whether this interface could be grown. Other faces, endings or oxygen contents can give very different values."], "caution": "Some of these results are doubtful; see the notes after them.", "substrate": {"formula": "ZrTe2", "space_group": "P-3m1", "lattice_lengths_A": [3.989, 3.989, 6.779], "face": "(0001)", "cells_in_the_ending": 1, "outer_planes_before_relaxing": "Te, Zr at 1.8 Å", "on_the_relaxed_bare_face": "each element's outermost atom lies at a depth of 0.0 Å for Te and 1.8 Å for Zr", "bare_work_function_eV": 5.01}, "film": {"formula": "HoAs", "space_group": "Fm-3m", "lattice_lengths_A": [5.763, 5.763, 5.763], "face": "(100)", "cells_in_the_ending": 1, "outer_planes_before_relaxing": "HoAs, HoAs at 2.9 Å", "on_the_relaxed_bare_face": "each element's outermost atom lies at a depth of 0.0 Å for As and 0.2 Å for Ho", "note": "The lattice lengths are the unstrained crystal's, and the bare levels the strained film's.", "bare_work_function_eV": 3.99}, "fit": "5 cells of HoAs(100) on 6 of ZrTe₂(0001), with [011] along [11-20], in 82.7 Å² and 76 atoms; the film is strained by +1.7% and −2.1% in the plane and +0.3% along its normal", "values": {"work_of_separation_J_per_m2": 0.49, "shortest_distance_across_A": 3.29, "contact_potential_eV": -1.02}, "standard_errors": {}, "definitions": {"work_of_separation_J_per_m2": "The energy to part the interface into two relaxed slabs, with the film still strained.", "shortest_distance_across_A": "The shortest distance between an atom of the substrate and one of the film.", "contact_potential_eV": "The film's work function less the substrate's, on the bare faces that join."}, "search": ["the learned potential PET-MAD, with D3's dispersion, relaxed 32 placings, and has a work of separation of 0.59 J/m² for this one", "ZrTe₂ ends, before relaxing and in one cell of its face, in Te, Zr at 1.8 Å", "HoAs ends, before relaxing and in one cell of its face, in HoAs, HoAs at 2.9 Å", "the potential has no spin, and was given Y in place of Ho"], "other_endings": [], "bonding": "shortest distance across 3.29 Å (Ho–Te, the film's atom first); contacts within 1.17 times their covalent radii and 0.7 Å of both atoms' shortest: Ho–Te 6.0 per nm² at 3.29–3.65 Å", "structure": {"cell_A": [[3.989, 0.0, 0.0], [0.0, 20.725, 0.0], [0.0, 0.0, 35.84]], "symbols": "Te Zr Te Te Zr Te Te Zr Te Te Zr Te Te Zr Te Te Zr Te Te Zr Te Te Zr Te Te Zr Te Te Zr Te Te Zr Te Te Zr Te Ho As Ho As Ho As Ho As Ho As Ho As Ho As Ho As Ho As Ho As Ho As Ho As Ho As Ho As Ho As Ho As Ho As Ho As Ho As Ho As", "substrate_atoms": 36, "positions_from_the_learned_potential_A": [[1.99, 1.15, 6.73], [3.98, 20.71, 8.5], [3.98, 2.3, 10.27], [1.96, 1.11, 13.5], [3.94, 0.08, 15.33], [0.03, 2.44, 17.01], [3.98, 4.6, 6.73], [1.98, 3.44, 8.5], [1.98, 5.75, 10.27], [0.01, 4.57, 13.34], [2.02, 3.48, 15.13], [1.96, 5.78, 16.86], [1.99, 8.05, 6.73], [3.98, 6.89, 8.5], [3.98, 9.21, 10.27], [1.99, 8.1, 13.38], [3.96, 6.86, 15.08], [0.02, 9.09, 17.01], [3.98, 11.51, 6.73], [1.98, 10.35, 8.5], [1.98, 12.66, 10.27], [3.98, 11.53, 13.56], [2.01, 10.28, 15.25], [1.94, 12.55, 17.13], [1.99, 14.96, 6.73], [3.98, 13.8, 8.5], [3.98, 16.12, 10.27], [1.96, 14.97, 13.66], [3.95, 13.76, 15.38], [3.96, 16.1, 17.17], [3.98, 18.42, 6.73], [1.98, 17.26, 8.5], [1.98, 19.57, 10.27], [3.95, 18.42, 13.64], [1.95, 17.3, 15.4], [1.94, 19.66, 17.14], [2.79, 5.81, 28.96], [0.79, 7.88, 29.11], [0.79, 7.88, 26.16], [2.79, 5.81, 26.13], [2.79, 5.81, 23.2], [0.79, 7.88, 23.22], [0.78, 7.91, 20.28], [2.81, 5.81, 20.33], [2.79, 1.66, 28.96], [0.79, 3.73, 29.11], [0.79, 3.73, 26.16], [2.79, 1.66, 26.13], [2.79, 1.66, 23.21], [0.79, 3.74, 23.22], [0.78, 3.71, 20.28], [2.76, 1.64, 20.35], [2.79, 18.24, 28.96], [0.79, 20.31, 29.11], [0.79, 20.31, 26.16], [2.79, 18.24, 26.13], [2.79, 18.24, 23.23], [0.8, 20.32, 23.24], [0.81, 20.29, 20.3], [2.81, 18.23, 20.4], [2.79, 14.1, 28.96], [0.79, 16.17, 29.11], [0.79, 16.17, 26.16], [2.79, 14.1, 26.13], [2.79, 14.1, 23.23], [0.79, 16.17, 23.26], [0.79, 16.17, 20.34], [2.8, 14.12, 20.4], [2.79, 9.95, 28.96], [0.79, 12.02, 29.11], [0.79, 12.02, 26.16], [2.79, 9.95, 26.13], [2.79, 9.96, 23.21], [0.8, 12.03, 23.24], [0.81, 12.05, 20.31], [2.77, 9.98, 20.36]], "relaxed_positions_A": [[1.99, 1.15, 6.73], [3.98, 20.71, 8.5], [3.98, 2.3, 10.27], [1.96, 1.1, 13.5], [3.94, 0.08, 15.33], [0.01, 2.43, 17.01], [3.98, 4.6, 6.73], [1.98, 3.44, 8.5], [1.98, 5.75, 10.27], [-0.01, 4.57, 13.34], [2.0, 3.49, 15.14], [1.97, 5.78, 16.86], [1.99, 8.05, 6.73], [3.98, 6.89, 8.5], [3.98, 9.21, 10.27], [1.98, 8.09, 13.36], [3.97, 6.87, 15.08], [0.01, 9.09, 17.0], [3.98, 11.51, 6.73], [1.98, 10.35, 8.5], [1.98, 12.66, 10.27], [3.97, 11.53, 13.55], [1.99, 10.28, 15.24], [1.94, 12.55, 17.13], [1.99, 14.96, 6.73], [3.98, 13.8, 8.5], [3.98, 16.12, 10.27], [1.96, 14.97, 13.67], [3.94, 13.77, 15.39], [3.97, 16.11, 17.18], [3.98, 18.42, 6.73], [1.98, 17.26, 8.5], [1.98, 19.57, 10.27], [3.96, 18.41, 13.64], [1.97, 17.31, 15.41], [1.94, 19.67, 17.14], [2.79, 5.81, 28.88], [0.8, 7.88, 29.03], [0.8, 7.88, 26.08], [2.79, 5.81, 26.05], [2.79, 5.81, 23.16], [0.79, 7.88, 23.19], [0.78, 7.91, 20.33], [2.8, 5.81, 20.27], [2.79, 1.67, 28.88], [0.8, 3.74, 29.03], [0.8, 3.74, 26.08], [2.79, 1.66, 26.05], [2.79, 1.66, 23.17], [0.79, 3.74, 23.19], [0.78, 3.71, 20.33], [2.77, 1.64, 20.29], [2.79, 18.25, 28.88], [0.8, 20.32, 29.03], [0.8, 20.32, 26.08], [2.79, 18.24, 26.05], [2.79, 18.24, 23.18], [0.8, 20.32, 23.2], [0.82, 20.29, 20.34], [2.81, 18.23, 20.33], [2.79, 14.1, 28.88], [0.8, 16.17, 29.03], [0.8, 16.17, 26.08], [2.79, 14.1, 26.05], [2.79, 14.1, 23.18], [0.8, 16.17, 23.22], [0.79, 16.17, 20.37], [2.8, 14.12, 20.32], [2.79, 9.96, 28.88], [0.8, 12.03, 29.03], [0.8, 12.03, 26.08], [2.79, 9.95, 26.05], [2.79, 9.96, 23.17], [0.8, 12.03, 23.2], [0.82, 12.05, 20.35], [2.78, 9.98, 20.3]], "largest_force_eV_per_A": 0.011}, "notes_on_the_results": {"warnings": ["ZrTe₂ has few states at its Fermi level, which its faces, strain or doping can therefore move, and it's calculated without spin–orbit coupling.", "HoAs has few states at its Fermi level, which its faces, strain or doping can therefore move, and it's calculated without spin–orbit coupling."]}, "run_times": ["structure search with the learned potential PET-MAD and D3 (76 atoms): 71 s on 16 vCPUs (AMD EPYC).", "r²SCAN+rVV10 relaxation of a slab in our DFT code, 3 runs (36 to 76 atoms): 30 to 231 s each on 16 vCPUs (AMD EPYC, Intel Xeon).", "r²SCAN+rVV10 single point of a slab in our DFT code (76 atoms): 363 s on 60 vCPUs (Intel Xeon).", "r²SCAN+rVV10 single point of a slab in our DFT code, 2 runs (36 to 40 atoms): 184 to 199 s each on 16 vCPUs (Intel Xeon)."]}